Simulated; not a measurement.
{"formula": "CaPdPtGa2", "space_group": "I-4m2", "property": "electric field gradients and quadrupole couplings", "method": {"name": "r²SCAN", "program": "our DFT code", "known_error": "These runs use's own PAW data, which differ from the ground state's."}, "notes": ["The gradients are for atoms at rest. Vzz is the tensor's principal value of largest size. A coupling is the size of eQVzz/h, for the isotope's tabulated quadrupole moment Q (Stone, IAEA, INDC(NDS)-0833, 2021).", "Spin–orbit coupling is left out, which can move the gradients at and beside Pt. In our tests it moved some heavy elements' by next to nothing, and Bi's in Bi₂Se₃ by over half.", "We haven't compared a gradient at Pt with measurement, so the known error doesn't cover it."], "caution": "Some of these results are doubtful; see the notes after them.", "structure": {"cell": {"a": 4.184, "c": 10.626}, "sites": [["Ca", "2a", 0, 0, 0], ["Pd", "2c", 0, 0.5, 0.25], ["Pt", "2d", 0, 0.5, 0.75], ["Ga", "4e", 0, 0, 0.3795]], "relaxed_in": "r²SCAN", "starting_structure": "a calculated one from the Alexandria database"}, "values": {"sites": {"Ca": {"Vzz_1e21_V_per_m2": -1.44, "asymmetry": 0.0, "isotope": "43Ca", "quadrupole_coupling_size_MHz": 1.42, "highest_NQR_line_MHz": 0.305}, "Pd": {"Vzz_1e21_V_per_m2": 1.78, "asymmetry": 0.0, "isotope": "105Pd", "quadrupole_coupling_size_MHz": 28.5, "highest_NQR_line_MHz": 8.55}, "Pt": {"Vzz_1e21_V_per_m2": -2.75, "asymmetry": 0.0, "Vzz_axis": "along c"}, "Ga": {"Vzz_1e21_V_per_m2": 2.15, "asymmetry": 0.21, "isotope": "69Ga", "quadrupole_coupling_size_MHz": 8.9, "highest_NQR_line_MHz": 4.48}}}, "ground_state": {"method": "r²SCAN", "program": "our DFT code", "energy_above_hull_meV_per_atom": 57, "magnetic_order": "none"}, "notes_on_the_results": {"notes": ["By Löwdin's projections in our DFT code, Pt's d orbitals hold 9.02 electrons, and dxy + dx²−y² − (dxz + dyz)/2 − dz² is −0.06, with z along the axis of Vzz. These counts move charge from anions to cations, so they compare only between sites with like neighbours, and to about 0.03 electron. A positive imbalance makes Vzz more positive, but uneven p orbitals, which aren't counted, often outweigh it.", "The gradient at Pd and Pt is what is left of large parts that cancel. In our repeats of gradients over 0.3 × 10²¹ V/m² that passed our other checks, our DFT code's and VASP's sizes differed by over a quarter at 3 of 36 sites of Pd.", "At Ca, Pd and Ga, a coarser mesh of k-points may change the gradient by up to a quarter, or by 0.04 × 10²¹ V/m² where it is small.", "The remaining notes are on the crystal's structure and ground state.", "The crystal lies 57 meV per atom above another structure of this formula, one from OQMD in space group P4/nmm."]}, "run_times": {"this_property": ["Our DFT code, r²SCAN single point with electric field gradients (5 atoms, 4,608 k-points): 50 s on 4 vCPUs (Intel Xeon).", "Our DFT code, r²SCAN single point with electric field gradients on a coarser k-mesh as a check (5 atoms, 1,944 k-points): 43 s on 4 vCPUs (Intel Xeon).", "Our DFT code, r²SCAN single point (5 atoms, 972 k-points): 26 s on 4 vCPUs (Intel Xeon).", "Together these used 7.9 vCPU-minutes."]}}